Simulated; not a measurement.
{"formula": "YBO3", "space_group": "Cmcm", "property": "elastic stiffness", "method": {"name": "r²SCAN, from the stresses under strains of about 1% with the atoms relaxed, at 0 K", "program": "dft", "known_error": "In our tests of r²SCAN on semiconductors and insulators without moments, the bulk modulus was typically 6% from the measured one (167 crystals), and the shear modulus 4%, mostly too high (57)."}, "notes": ["The constants are the independent ones, in Voigt's notation, with x along a and y in the plane of a and b.", "The first three moduli are a polycrystal's, as Hill's means of Reuss's and Voigt's bounds, and they give the sound speeds and the Debye temperature. The hydrostatic bulk modulus is a single crystal's, in the limit of zero pressure. The minimum conductivity is Cahill's estimate of what vibrations alone would carry in the same solid fully disordered, at high temperature, and isn't the crystal's.", "An elastically stable crystal can still have unstable vibrations.", "The remaining notes are on the crystal's structure and ground state.", "The gap in r²SCAN is typically 20 to 30% too narrow, by our tests."], "structure": {"cell": {"a": 11.34, "b": 6.538, "c": 8.821}, "sites": [["Y", "4a", 0, 0, 0], ["Y", "8e", 0.3296, 0, 0], ["B", "4c", 0, 0.4241, 0.25], ["B", "8g", 0.1204, 0.7862, 0.25], ["O", "4c", 0, 0.8818, 0.25], ["O", "8f", 0, 0.3156, 0.1066], ["O", "8g", 0.1085, 0.5568, 0.25], ["O", "16h", 0.1751, 0.1587, 0.6084]], "relaxed_in": "r²SCAN", "starting_structure": "a calculated one from the Materials Project"}, "values": {"bulk_modulus_GPa": 176, "shear_modulus_GPa": 102, "young_modulus_GPa": 256, "poisson_ratio": 0.26, "elastically_stable": true, "elastic_constants_GPa": {"C11": 281, "C12": 84.9, "C13": 130, "C22": 287, "C23": 129, "C33": 344, "C44": 126, "C55": 122, "C66": 82.3}, "density_g_per_cm3": 4.5, "hydrostatic_bulk_modulus_GPa": 173, "bulk_modulus_bounds_GPa": [173, 178], "shear_modulus_bounds_GPa": [100, 104], "universal_anisotropy_index": 0.2, "bulk_over_shear_modulus": 1.72, "young_moduli_along_x_y_z_GPa": [226, 232, 253], "linear_compressibilities_along_x_y_z_per_TPa": [2.33, 2.27, 1.17], "longitudinal_sound_speed_km_per_s": 8.32, "transverse_sound_speed_km_per_s": 4.76, "mean_sound_speed_km_per_s": 5.29, "debye_temperature_K": 710, "minimum_lattice_thermal_conductivity_W_per_m_K": 2.0}, "measured": ["Measured on YBO3 (monoclinic pseudo-vaterite, C2/c): bulk modulus 164 GPa (high-pressure powder XRD)."], "ground_state": {"method": "r²SCAN", "program": "dft", "energy_above_hull_meV_per_atom": 0, "magnetic_order": "none"}, "run_times": {"this_property": ["r²SCAN relaxation in a fixed cell for the elastic constants, 7 runs (30 atoms, 72 k-points): from 30 s (3 steps) to 86 s (5 steps) on 4 vCPUs (Intel Xeon), summing to 5.8 min."]}}